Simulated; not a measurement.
{"pair": "Ar–Ti", "atomic_numbers": [18, 22], "series": ["Short-range repulsion between Ar and another atom", "Short-range repulsion between Ti and another atom"], "about": "The energy of two neutral atoms as they're pushed together, over that of the separate atoms in the same method. It sets how an ion scatters and slows in plasma etching, sputtering and implantation. Each value is that of the lowest electronic state found with the nuclei at rest. A real collision can be too fast to stay in that state, and can eject electrons, and in a solid the neighbours change the last few eV.", "method": "All-electron calculations in PySCF, spin-unrestricted, with scalar relativity (spin-free X2C), Gaussian nuclei, density fitting and no spin–orbit coupling. The basis is Dyall's uncontracted all-electron triple-zeta one, to which we added even-tempered diffuse functions, and d and f functions in its gaps. It has no counterpoise correction. Of the functionals, r²SCAN is the main one, and only ωB97M-V has a term for dispersion.", "search": "At each distance r²SCAN searched the spins and the numbers of filled σ, π, δ and φ orbitals, in the like double-zeta basis, with real orbitals and the symmetry C2v. It moved one electron at a time, tried the neighbouring distances' configurations and orbitals, and tried opposite spins on the two atoms. The other methods ranked up to twelve of its configurations within 2 eV of its lowest, in that basis. Its own lowest few and each of theirs were then run in the triple-zeta basis, where each method gives its lowest. They all start from r²SCAN's orbitals, so they can miss a state that it puts higher or lacks, as where Hartree–Fock would part the two spins further, or slide into another of the same symmetry. No solution's stability was tested, so one may be a saddle point, and too high. For each free atom, up to eight within 2 eV were run in every method. A d-block atom was also run from every high-spin filling of its s and d orbitals, and of their hybrids. Under about 100 eV, Hartree–Fock then made a like search of its own for the pair, and gives the lower of its two results. MP2 and CCSD(T) weren't run on that search's states.", "correlated_methods": "CCSD(T) is unrestricted MP2 in the triple-zeta basis, plus the difference between CCSD(T) and MP2 in the double-zeta one, without its highest empty orbitals. For the pair it's the lowest over the configurations that are lowest in r²SCAN, ωB97M-V or MP2. A run with an amplitude over 0.6 has broken down, and isn't counted, for the pair or for an atom. CCSD(T) also needs the same Hartree–Fock determinant in both bases. So under 100 eV it isn't given where a jump in the difference between their MP2 correlation energies suggests otherwise, as at about 0.2% of points. MP2 and CCSD(T) correlate the outer 36 of the 40 electrons, and are given only at distances where a gap still lies between those and the rest. In MP2 tests of four heavy pairs that freeze shallow shells, that raised the repulsion by up to 4% at 20 to 110 eV, and by up to 16% at a few eV.", "formulas": "ZBL, Kr–C and Molière aren't calculations of this pair. They're the general screened Coulomb formulas that simulators of sputtering and implantation use, with the last two on Firsov's screening length, as in SDTrimSP's manual (Mutzke et al., report IPP 2019-02).", "numerical_checks": "A sample of 89 pairs was searched again, about twice as widely. Atoms with open d shells are the hardest to search, and there is one such atom in 39 of those pairs, and two in 14. Of the sample's 1845 distances, the second search was over 0.05 eV lower at 5 (at worst by 0.08 eV, for Mg–La at 2.2 Å, or 4% of its energy of 2.11 eV), and the first at 4 (at worst by 0.12 eV, for Br–Zr at 2 Å, or 7.1% of its energy of -1.67 eV). At 24 test geometries of 12 pairs, a much finer grid, exact integrals on the same density, and dropping fewer nearly dependent functions each moved r²SCAN's repulsion by at most 0.004 eV, and at most 0.7%.", "lab_check": "This sort of pair hasn't been checked against measurements, which we have only for pairs of noble gases. Pairs of noble gases missed our check against 26 curves of 14 pairs, which were fitted to the scattering of fast beams between 1954 and 1974, and mostly come from one review (Leonas, Sov. Phys. Usp. 15, 266 (1973)). At the middles of those curves, from 0.4 to 78 eV, r²SCAN's closest approach is off by a mean 5.4% (the mark was 5%, the signed mean is +3.7% and the worst 13%), CCSD(T)'s by 5.4% and the ZBL formula's by 9.7%. In its changes between pairs, of a mean 0.61 Å, r²SCAN is off by 21% (the mark was a third), with the right sign in 219 of the 222 over 0.1 Å.", "doubts": ["CCSD(T) puts the free Ti atom's configuration that is lowest in r²SCAN 0.9 eV over another. So the two methods' curves end in unlike atoms, and r²SCAN's last few eV are less sure, as are the formulas' errors against them.", "Some of these results are doubtful; see the notes after them."], "free_atoms_in_r²SCAN": {"Ar": {"spin": 0, "highest_filled_level_eV": -10.71}, "Ti": {"spin": 4, "highest_filled_level_eV": -2.77, "spin_in_other_methods": {"PBE0": 2, "ωB97M-V": 2, "Hartree–Fock": 2, "MP2": 2, "CCSD(T)": 2}}}, "energies_eV": [{"distance_Å": 0.2, "r²SCAN": 7685.2, "LDA": 7667.5, "PBE0": 7682.0, "ωB97M-V": 7687.0, "Hartree–Fock": 7693.1, "MP2": 7684.4, "CCSD(T)": 7685.8, "ZBL": 7554.1, "Kr–C": 7739.2, "Molière": 7477.6}, {"distance_Å": 0.25, "r²SCAN": 4935.1, "LDA": 4919.0, "PBE0": 4933.1, "ωB97M-V": 4937.0, "Hartree–Fock": 4947.5, "MP2": 4937.2, "CCSD(T)": 4938.8, "ZBL": 4711.7, "Kr–C": 4895.5, "Molière": 4803.9}, {"distance_Å": 0.3, "r²SCAN": 3254.4, "LDA": 3241.4, "PBE0": 3252.5, "ωB97M-V": 3255.8, "Hartree–Fock": 3262.5, "MP2": 3254.5, "CCSD(T)": 3255.8, "ZBL": 3106.8, "Kr–C": 3275.2, "Molière": 3291.9}, {"distance_Å": 0.35, "r²SCAN": 2226.7, "LDA": 2216.1, "PBE0": 2225.3, "ωB97M-V": 2227.9, "Hartree–Fock": 2232.9, "MP2": 2225.8, "CCSD(T)": 2227.0, "ZBL": 2134.4, "Kr–C": 2279.4, "Molière": 2361.6}, {"distance_Å": 0.4, "r²SCAN": 1580.9, "LDA": 1571.6, "PBE0": 1580.3, "ωB97M-V": 1582.8, "Hartree–Fock": 1588.1, "MP2": 1580.3, "CCSD(T)": 1582.4, "ZBL": 1514.2, "Kr–C": 1634.1, "Molière": 1751.5}, {"distance_Å": 0.45, "r²SCAN": 1151.9, "LDA": 1142.9, "PBE0": 1151.2, "ωB97M-V": 1153.4, "Hartree–Fock": 1159.2, "MP2": 1151.4, "CCSD(T)": 1153.2, "ZBL": 1102.4, "Kr–C": 1199.3, "Molière": 1331.5}, {"distance_Å": 0.5, "r²SCAN": 860.9, "LDA": 852.1, "PBE0": 860.3, "ωB97M-V": 862.3, "Hartree–Fock": 869.0, "MP2": 861.5, "CCSD(T)": 863.2, "ZBL": 819.9, "Kr–C": 897.4, "Molière": 1031.1}, {"distance_Å": 0.6, "r²SCAN": 518.2, "LDA": 511.8, "PBE0": 517.8, "ωB97M-V": 519.6, "Hartree–Fock": 525.3, "MP2": 518.0, "CCSD(T)": 519.6, "ZBL": 477.2, "Kr–C": 526.4, "Molière": 643.2}, {"distance_Å": 0.7, "r²SCAN": 322.7, "LDA": 317.4, "PBE0": 322.4, "ωB97M-V": 323.8, "Hartree–Fock": 329.9, "MP2": 322.5, "CCSD(T)": 324.1, "ZBL": 292.4, "Kr–C": 324.4, "Molière": 415.9}, {"distance_Å": 0.8, "r²SCAN": 197.5, "LDA": 193.3, "PBE0": 197.5, "ωB97M-V": 198.8, "Hartree–Fock": 204.2, "MP2": 197.3, "CCSD(T)": 199.0, "ZBL": 186.2, "Kr–C": 207.6, "Molière": 275.5}, {"distance_Å": 0.9, "r²SCAN": 123.5, "LDA": 119.4, "PBE0": 123.5, "ωB97M-V": 124.5, "Hartree–Fock": 130.3, "MP2": 122.7, "CCSD(T)": 124.7, "ZBL": 122.2, "Kr–C": 136.9, "Molière": 185.7}, {"distance_Å": 1.0, "r²SCAN": 82.14, "LDA": 78.39, "PBE0": 82.09, "ωB97M-V": 83.06, "Hartree–Fock": 88.12, "MP2": 81.24, "CCSD(T)": 83.25, "ZBL": 82.07, "Kr–C": 92.4, "Molière": 126.8}, {"distance_Å": 1.1, "r²SCAN": 57.65, "LDA": 54.43, "PBE0": 57.6, "ωB97M-V": 58.41, "Hartree–Fock": 62.64, "MP2": 57.49, "CCSD(T)": 58.68, "ZBL": 56.24, "Kr–C": 63.53, "Molière": 87.46}, {"distance_Å": 1.2, "r²SCAN": 39.7, "LDA": 36.86, "PBE0": 39.55, "ωB97M-V": 40.26, "Hartree–Fock": 44.69, "MP2": 39.64, "CCSD(T)": 40.55, "ZBL": 39.21, "Kr–C": 44.32, "Molière": 60.85}, {"distance_Å": 1.3, "r²SCAN": 27.49, "LDA": 24.98, "PBE0": 27.38, "ωB97M-V": 28.03, "Hartree–Fock": 32.09, "MP2": 27.43, "CCSD(T)": 28.29, "ZBL": 27.76, "Kr–C": 31.29, "Molière": 42.63}, {"distance_Å": 1.4, "r²SCAN": 19.05, "LDA": 16.82, "PBE0": 18.96, "ωB97M-V": 19.53, "Hartree–Fock": 23.17, "MP2": 19.0, "CCSD(T)": 19.76, "ZBL": 19.93, "Kr–C": 22.29, "Molière": 30.05}, {"distance_Å": 1.5, "r²SCAN": 13.14, "LDA": 11.18, "PBE0": 13.06, "ωB97M-V": 13.55, "Hartree–Fock": 16.65, "MP2": 13.34, "CCSD(T)": 13.77, "ZBL": 14.49, "Kr–C": 16.01, "Molière": 21.29}, {"distance_Å": 1.6, "r²SCAN": 9.019, "LDA": 7.304, "PBE0": 8.938, "ωB97M-V": 9.338, "Hartree–Fock": 11.87, "MP2": 9.352, "CCSD(T)": 9.547, "ZBL": 10.66, "Kr–C": 11.57, "Molière": 15.15}, {"distance_Å": 1.8, "r²SCAN": 4.216, "LDA": 2.943, "PBE0": 4.144, "ωB97M-V": 4.398, "Hartree–Fock": 6.038, "MP2": 4.515, "CCSD(T)": 4.54, "ZBL": 5.964, "Kr–C": 6.132, "Molière": 7.758}, {"distance_Å": 2.0, "r²SCAN": 1.862, "LDA": 1.103, "PBE0": 1.969, "ωB97M-V": 2.121, "Hartree–Fock": 3.203, "MP2": 2.251, "CCSD(T)": 2.22, "ZBL": 3.463, "Kr–C": 3.3, "Molière": 4.023}, {"distance_Å": 2.2, "r²SCAN": 0.803, "LDA": 0.28, "PBE0": 0.923, "ωB97M-V": 1.118, "Hartree–Fock": 1.848, "MP2": 1.233, "CCSD(T)": 1.19, "ZBL": 2.076, "Kr–C": 1.797, "Molière": 2.107}, {"distance_Å": 2.4, "r²SCAN": 0.344, "LDA": -0.028, "PBE0": 0.467, "ωB97M-V": 0.676, "Hartree–Fock": 1.18, "MP2": 0.757, "CCSD(T)": 0.724, "ZBL": 1.278, "Kr–C": 0.987, "Molière": 1.113}, {"distance_Å": 2.6, "r²SCAN": 0.147, "LDA": -0.119, "PBE0": 0.274, "ωB97M-V": 0.456, "Hartree–Fock": 0.816, "MP2": 0.5, "CCSD(T)": 0.483, "ZBL": 0.803, "Kr–C": 0.547, "Molière": 0.592}, {"distance_Å": 2.8, "r²SCAN": 0.061, "LDA": -0.131, "PBE0": 0.189, "ωB97M-V": 0.315, "Hartree–Fock": 0.587, "MP2": 0.335, "CCSD(T)": 0.331, "ZBL": 0.513, "Kr–C": 0.304, "Molière": 0.317}, {"distance_Å": 3.0, "r²SCAN": 0.021, "LDA": -0.119, "PBE0": 0.148, "ωB97M-V": 0.209, "Hartree–Fock": 0.426, "MP2": 0.218, "CCSD(T)": 0.222, "ZBL": 0.333, "Kr–C": 0.17, "Molière": 0.17}], "closest_approach": {"about": "The turning point of a head-on collision with that energy in the centre-of-mass frame, by interpolating each method's energies.", "values": [{"energy_eV": 1, "distance_Å": {"r²SCAN": 2.148, "LDA": 2.018, "PBE0": 2.178, "ωB97M-V": 2.241, "Hartree–Fock": 2.486, "MP2": 2.281, "CCSD(T)": 2.265, "ZBL": 2.505, "Kr–C": 2.396, "Molière": 2.434}, "formulas'_errors_in_%_of_r²SCAN's_distance": {"ZBL": 16.6, "Kr–C": 11.5, "Molière": 13.3}, "of_the_methods_but_Hartree–Fock": {"spread_in_%_of_r²SCAN's_distance": 12.3, "against_ZBL": "all stop the atoms closer together"}}, {"energy_eV": 3, "distance_Å": {"r²SCAN": 1.885, "LDA": 1.796, "PBE0": 1.887, "ωB97M-V": 1.903, "Hartree–Fock": 2.022, "MP2": 1.915, "CCSD(T)": 1.913, "ZBL": 2.055, "Kr–C": 2.031, "Molière": 2.09}, "formulas'_errors_in_%_of_r²SCAN's_distance": {"ZBL": 9.0, "Kr–C": 7.8, "Molière": 10.9}, "of_the_methods_but_Hartree–Fock": {"spread_in_%_of_r²SCAN's_distance": 6.3, "against_ZBL": "all stop the atoms closer together"}}, {"energy_eV": 10, "distance_Å": {"r²SCAN": 1.573, "LDA": 1.527, "PBE0": 1.571, "ωB97M-V": 1.582, "Hartree–Fock": 1.65, "MP2": 1.581, "CCSD(T)": 1.587, "ZBL": 1.621, "Kr–C": 1.645, "Molière": 1.724}, "formulas'_errors_in_%_of_r²SCAN's_distance": {"ZBL": 3.1, "Kr–C": 4.6, "Molière": 9.6}, "of_the_methods_but_Hartree–Fock": {"spread_in_%_of_r²SCAN's_distance": 3.9, "against_ZBL": "all stop the atoms closer together"}}, {"energy_eV": 30, "distance_Å": {"r²SCAN": 1.276, "LDA": 1.253, "PBE0": 1.275, "ωB97M-V": 1.281, "Hartree–Fock": 1.321, "MP2": 1.276, "CCSD(T)": 1.284, "ZBL": 1.277, "Kr–C": 1.312, "Molière": 1.4}, "formulas'_errors_in_%_of_r²SCAN's_distance": {"ZBL": 0.1, "Kr–C": 2.8, "Molière": 9.7}, "of_the_methods_but_Hartree–Fock": {"spread_in_%_of_r²SCAN's_distance": 2.4, "against_ZBL": "they disagree on the sign"}}, {"energy_eV": 100, "distance_Å": {"r²SCAN": 0.95, "LDA": 0.941, "PBE0": 0.95, "ωB97M-V": 0.952, "Hartree–Fock": 0.966, "MP2": 0.948, "CCSD(T)": 0.953, "ZBL": 0.95, "Kr–C": 0.979, "Molière": 1.064}, "formulas'_errors_in_%_of_r²SCAN's_distance": {"ZBL": 0.0, "Kr–C": 3.1, "Molière": 12.0}, "of_the_methods_but_Hartree–Fock": {"spread_in_%_of_r²SCAN's_distance": 1.3, "against_ZBL": "they disagree on the sign"}}, {"energy_eV": 300, "distance_Å": {"r²SCAN": 0.715, "LDA": 0.712, "PBE0": 0.715, "ωB97M-V": 0.716, "Hartree–Fock": 0.72, "MP2": 0.715, "CCSD(T)": 0.716, "ZBL": 0.695, "Kr–C": 0.717, "Molière": 0.779}, "formulas'_errors_in_%_of_r²SCAN's_distance": {"ZBL": -2.9, "Kr–C": 0.3, "Molière": 8.9}, "of_the_methods_but_Hartree–Fock": {"spread_in_%_of_r²SCAN's_distance": 0.6, "against_ZBL": "all stop the atoms farther apart"}}, {"energy_eV": 1000, "distance_Å": {"r²SCAN": 0.4737, "LDA": 0.4722, "PBE0": 0.4736, "ωB97M-V": 0.474, "Hartree–Fock": 0.4751, "MP2": 0.4738, "CCSD(T)": 0.4741, "ZBL": 0.4661, "Kr–C": 0.481, "Molière": 0.506}, "formulas'_errors_in_%_of_r²SCAN's_distance": {"ZBL": -1.6, "Kr–C": 1.5, "Molière": 6.9}, "of_the_methods_but_Hartree–Fock": {"spread_in_%_of_r²SCAN's_distance": 0.4, "against_ZBL": "all stop the atoms farther apart"}}, {"energy_eV": 3000, "distance_Å": {"r²SCAN": 0.3104, "LDA": 0.3098, "PBE0": 0.3103, "ωB97M-V": 0.3104, "Hartree–Fock": 0.3107, "MP2": 0.3103, "CCSD(T)": 0.3104, "ZBL": 0.3045, "Kr–C": 0.3117, "Molière": 0.3134}, "formulas'_errors_in_%_of_r²SCAN's_distance": {"ZBL": -1.9, "Kr–C": 0.4, "Molière": 1.0}, "of_the_methods_but_Hartree–Fock": {"spread_in_%_of_r²SCAN's_distance": 0.2, "against_ZBL": "all stop the atoms farther apart"}}]}, "momentum_transfer_cross_section": {"about": "The classical scattering integral of 1 − cos θ over the impact area, at that energy in the centre-of-mass frame, by our own quadrature. A calculated curve counts only where it's positive, so the pair's attraction is left out. The nuclear stopping is the energy that the moving atom loses to one at rest, integrated over the impact area, and so is that area times half its loss in a head-on collision. It's for the elements' mean masses, and leaves out electronic stopping.", "values": [{"energy_eV": 100, "area_Å²": {"r²SCAN": 3.46, "LDA": 3.38, "PBE0": 3.46, "ωB97M-V": 3.48, "Hartree–Fock": 3.61, "MP2": 3.44, "CCSD(T)": 3.48, "ZBL": 3.42, "Kr–C": 3.64, "Molière": 4.25}, "formulas'_errors_in_%_of_r²SCAN's_area": {"ZBL": -1.3, "Kr–C": 5.1, "Molière": 22.7}, "nuclear_stopping": {"Ar on Ti": {"energy_in_the_laboratory_eV": 183, "eV_Å²": {"r²SCAN": 315.0, "ZBL": 311.0}}, "Ti on Ar": {"energy_in_the_laboratory_eV": 220, "eV_Å²": {"r²SCAN": 377.0, "ZBL": 372.0}}}}, {"energy_eV": 300, "area_Å²": {"r²SCAN": 1.96, "LDA": 1.94, "PBE0": 1.96, "ωB97M-V": 1.97, "Hartree–Fock": 2.0, "MP2": 1.95, "CCSD(T)": 1.97, "ZBL": 1.9, "Kr–C": 2.02, "Molière": 2.4}, "formulas'_errors_in_%_of_r²SCAN's_area": {"ZBL": -3.3, "Kr–C": 3.2, "Molière": 22.5}, "nuclear_stopping": {"Ar on Ti": {"energy_in_the_laboratory_eV": 550, "eV_Å²": {"r²SCAN": 535.0, "ZBL": 517.0}}, "Ti on Ar": {"energy_in_the_laboratory_eV": 659, "eV_Å²": {"r²SCAN": 641.0, "ZBL": 620.0}}}}, {"energy_eV": 1000, "area_Å²": {"r²SCAN": 0.941, "LDA": 0.935, "PBE0": 0.941, "ωB97M-V": 0.943, "Hartree–Fock": 0.948, "MP2": 0.941, "CCSD(T)": 0.943, "ZBL": 0.897, "Kr–C": 0.957, "Molière": 1.1}, "formulas'_errors_in_%_of_r²SCAN's_area": {"ZBL": -4.7, "Kr–C": 1.6, "Molière": 16.7}, "nuclear_stopping": {"Ar on Ti": {"energy_in_the_laboratory_eV": 1835, "eV_Å²": {"r²SCAN": 856.0, "ZBL": 816.0}}, "Ti on Ar": {"energy_in_the_laboratory_eV": 2198, "eV_Å²": {"r²SCAN": 1030.0, "ZBL": 978.0}}}}, {"energy_eV": 3000, "area_Å²": {"r²SCAN": 0.421, "LDA": 0.419, "PBE0": 0.421, "ωB97M-V": 0.421, "Hartree–Fock": 0.422, "MP2": 0.421, "CCSD(T)": 0.421, "ZBL": 0.406, "Kr–C": 0.43, "Molière": 0.456}, "formulas'_errors_in_%_of_r²SCAN's_area": {"ZBL": -3.6, "Kr–C": 2.1, "Molière": 8.3}, "nuclear_stopping": {"Ar on Ti": {"energy_in_the_laboratory_eV": 5504, "eV_Å²": {"r²SCAN": 1150.0, "ZBL": 1110.0}}, "Ti on Ar": {"energy_in_the_laboratory_eV": 6595, "eV_Å²": {"r²SCAN": 1380.0, "ZBL": 1330.0}}}}]}, "electronic_states": {"about": "In r²SCAN. The screening is the energy as a share of the bare nuclei's repulsion. The spin is the excess of electrons with one spin over those with the other, or 2S. Where S² is well over S(S + 1), the determinant mixes several spin states, and its spin needn't be the true ground state's. Other methods' spins are given where their lowest configuration's differs. A dipole is positive if the second atom's end is. The next configuration's energy is over the lowest's, and is given only where one that was run lies within 1 eV. It has to differ in its numbers of σ, π, δ or φ electrons, or of doubly filled orbitals.", "values": [{"distance_Å": 0.2, "screening": 0.27, "electrons": "18 σ, 18 π, 4 δ", "spin": 2, "S²": 2.02, "highest_filled_level_eV": -5.59, "dipole_D": -2.32, "next_configuration_eV": 0.89, "starts_tried": 11}, {"distance_Å": 0.25, "screening": 0.216, "electrons": "20 σ, 16 π, 4 δ", "spin": 0, "S²": 0.0, "highest_filled_level_eV": -4.55, "dipole_D": -1.63, "spin_in_other_methods": {"Hartree–Fock": 2}, "next_configuration_eV": 0.29, "starts_tried": 11}, {"distance_Å": 0.3, "screening": 0.171, "electrons": "20 σ, 16 π, 4 δ", "spin": 0, "S²": 0.0, "highest_filled_level_eV": -4.18, "dipole_D": -2.32, "spin_in_other_methods": {"Hartree–Fock": 2}, "next_configuration_eV": 0.57, "starts_tried": 10}, {"distance_Å": 0.35, "screening": 0.137, "electrons": "20 σ, 16 π, 4 δ", "spin": 0, "S²": 0.0, "highest_filled_level_eV": -4.08, "dipole_D": -2.55, "spin_in_other_methods": {"Hartree–Fock": 2}, "next_configuration_eV": 0.44, "starts_tried": 11}, {"distance_Å": 0.4, "screening": 0.111, "electrons": "18 σ, 18 π, 4 δ", "spin": 2, "S²": 2.0, "highest_filled_level_eV": -3.51, "dipole_D": 1.95, "next_configuration_eV": 0.69, "starts_tried": 12}, {"distance_Å": 0.45, "screening": 0.0909, "electrons": "18 σ, 18 π, 4 δ", "spin": 2, "S²": 2.0, "highest_filled_level_eV": -4.37, "dipole_D": 4.72, "starts_tried": 14}, {"distance_Å": 0.5, "screening": 0.0755, "electrons": "18 σ, 18 π, 4 δ", "spin": 2, "S²": 2.02, "highest_filled_level_eV": -5.3, "dipole_D": 2.08, "starts_tried": 10}, {"distance_Å": 0.6, "screening": 0.0545, "electrons": "18 σ, 18 π, 4 δ", "spin": 2, "S²": 2.01, "highest_filled_level_eV": -5.32, "dipole_D": -0.43, "starts_tried": 10}, {"distance_Å": 0.7, "screening": 0.0396, "electrons": "18 σ, 18 π, 4 δ", "spin": 2, "S²": 2.0, "highest_filled_level_eV": -5.67, "dipole_D": 0.63, "starts_tried": 19}, {"distance_Å": 0.8, "screening": 0.0277, "electrons": "19 σ, 18 π, 3 δ", "spin": 4, "S²": 6.0, "highest_filled_level_eV": -4.6, "dipole_D": 1.23, "spin_in_other_methods": {"MP2": 0}, "starts_tried": 19}, {"distance_Å": 0.9, "screening": 0.0195, "electrons": "20 σ, 18 π, 2 δ", "spin": 4, "S²": 6.01, "highest_filled_level_eV": -4.43, "dipole_D": 1.43, "next_configuration_eV": 0.77, "starts_tried": 25}, {"distance_Å": 1.0, "screening": 0.0144, "electrons": "20 σ, 18 π, 2 δ", "spin": 4, "S²": 6.01, "highest_filled_level_eV": -4.19, "dipole_D": 1.05, "spin_in_other_methods": {"Hartree–Fock": 6}, "next_configuration_eV": 0.77, "starts_tried": 20}, {"distance_Å": 1.1, "screening": 0.0111, "electrons": "20 σ, 18 π, 2 δ", "spin": 6, "S²": 12.0, "highest_filled_level_eV": -3.99, "dipole_D": 0.74, "spin_in_other_methods": {"LDA": 2, "PBE0": 4, "ωB97M-V": 2, "MP2": 2, "CCSD(T)": 2}, "next_configuration_eV": 0.1, "starts_tried": 25}, {"distance_Å": 1.2, "screening": 0.00835, "electrons": "22 σ, 17 π, 1 δ", "spin": 2, "S²": 2.07, "highest_filled_level_eV": -3.34, "dipole_D": 0.62, "next_configuration_eV": 0.01, "starts_tried": 21}, {"distance_Å": 1.3, "screening": 0.00627, "electrons": "22 σ, 17 π, 1 δ", "spin": 2, "S²": 2.05, "highest_filled_level_eV": -3.15, "dipole_D": 0.52, "next_configuration_eV": 0.15, "starts_tried": 22}, {"distance_Å": 1.4, "screening": 0.00468, "electrons": "22 σ, 17 π, 1 δ", "spin": 2, "S²": 2.05, "highest_filled_level_eV": -3.1, "dipole_D": 0.19, "next_configuration_eV": 0.24, "starts_tried": 22}, {"distance_Å": 1.5, "screening": 0.00346, "electrons": "22 σ, 17 π, 1 δ", "spin": 2, "S²": 2.05, "highest_filled_level_eV": -3.14, "dipole_D": -0.23, "next_configuration_eV": 0.36, "starts_tried": 22}, {"distance_Å": 1.6, "screening": 0.00253, "electrons": "22 σ, 17 π, 1 δ", "spin": 2, "S²": 2.06, "highest_filled_level_eV": -3.24, "dipole_D": -0.68, "next_configuration_eV": 0.22, "starts_tried": 24}, {"distance_Å": 1.8, "screening": 0.00133, "electrons": "21 σ, 18 π, 1 δ", "spin": 4, "S²": 6.0, "highest_filled_level_eV": -2.51, "dipole_D": -1.85, "spin_in_other_methods": {"LDA": 2, "PBE0": 2, "ωB97M-V": 2, "Hartree–Fock": 2, "MP2": 2, "CCSD(T)": 2}, "next_configuration_eV": 0.03, "starts_tried": 23}, {"distance_Å": 2.0, "screening": 0.000653, "electrons": "21 σ, 18 π, 1 δ", "spin": 4, "S²": 6.0, "highest_filled_level_eV": -2.46, "dipole_D": -2.25, "spin_in_other_methods": {"LDA": 2, "PBE0": 2, "ωB97M-V": 2, "Hartree–Fock": 2, "MP2": 2, "CCSD(T)": 2}, "next_configuration_eV": 0.23, "starts_tried": 20}, {"distance_Å": 2.2, "screening": 0.00031, "electrons": "21 σ, 18 π, 1 δ", "spin": 4, "S²": 6.0, "highest_filled_level_eV": -2.49, "dipole_D": -2.28, "spin_in_other_methods": {"ωB97M-V": 2, "Hartree–Fock": 2, "MP2": 2, "CCSD(T)": 2}, "next_configuration_eV": 0.21, "starts_tried": 20}, {"distance_Å": 2.4, "screening": 0.000145, "electrons": "21 σ, 18 π, 1 δ", "spin": 4, "S²": 6.0, "highest_filled_level_eV": -2.55, "dipole_D": -2.09, "spin_in_other_methods": {"ωB97M-V": 2, "Hartree–Fock": 2, "MP2": 2, "CCSD(T)": 2}, "next_configuration_eV": 0.17, "starts_tried": 20}, {"distance_Å": 2.6, "screening": 6.71e-05, "electrons": "21 σ, 18 π, 1 δ", "spin": 4, "S²": 6.0, "highest_filled_level_eV": -2.62, "dipole_D": -1.78, "spin_in_other_methods": {"ωB97M-V": 2, "Hartree–Fock": 2, "MP2": 2, "CCSD(T)": 2}, "next_configuration_eV": 0.14, "starts_tried": 20}, {"distance_Å": 2.8, "screening": 3.01e-05, "electrons": "21 σ, 18 π, 1 δ", "spin": 4, "S²": 6.0, "highest_filled_level_eV": -2.67, "dipole_D": -1.43, "spin_in_other_methods": {"ωB97M-V": 2, "Hartree–Fock": 2, "MP2": 2, "CCSD(T)": 2}, "next_configuration_eV": 0.1, "starts_tried": 20}, {"distance_Å": 3.0, "screening": 1.13e-05, "electrons": "21 σ, 18 π, 1 δ", "spin": 4, "S²": 6.0, "highest_filled_level_eV": -2.7, "dipole_D": -1.09, "spin_in_other_methods": {"ωB97M-V": 2, "Hartree–Fock": 2, "MP2": 2, "CCSD(T)": 2}, "next_configuration_eV": 0.08, "starts_tried": 20}]}, "convergence_with_the_basis": [{"distance_Å": 0.3, "r²SCAN_eV": {"double_zeta": 3285.5, "triple_zeta": 3254.4, "quadruple_zeta": 3252.9}, "triple_over_quadruple_in_%": 0.0}, {"distance_Å": 0.7, "r²SCAN_eV": {"double_zeta": 329.5, "triple_zeta": 322.7, "quadruple_zeta": 322.1}, "triple_over_quadruple_in_%": 0.2}, {"distance_Å": 1.3, "r²SCAN_eV": {"double_zeta": 28.09, "triple_zeta": 27.49, "quadruple_zeta": 27.45}, "triple_over_quadruple_in_%": 0.2}, {"distance_Å": 1.8, "r²SCAN_eV": {"double_zeta": 4.259, "triple_zeta": 4.216, "quadruple_zeta": 4.207}, "triple_over_quadruple_in_%": 0.2}], "against_VASP": {"about": "How close VASP's PAW files can come. These are other runs than those above: r²SCAN without spin and with Fermi smearing of 0.3 eV, for the pair and its atoms, so that both codes treat spin and occupations alike. The values are free energies. VASP had its PBE-made files, a cubic box of 11 Å and the stated cutoff. Its error is against PySCF with all electrons, and includes those of its frozen cores, its overlapping spheres, its cutoff and its box, and that of PySCF's basis. The box's reached 3.5% in tests with Cs, at 3 eV. VASP's error is given as a percentage only where the all-electron repulsion is over 3 eV. A null is a run that didn't converge or finish, as VASP's may not where its spheres overlap far.", "values": [{"distance_Å": 0.8, "all_electrons_eV": 197.4, "VASP_eV": {"Ar and Ti at 400 eV": 115.9, "Ar and Ti_pv at 400 eV": 129.9, "Ar_GW and Ti_sv_GW at 900 eV": 189.2}, "error_in_%": {"Ar and Ti at 400 eV": -41.3, "Ar and Ti_pv at 400 eV": -34.2, "Ar_GW and Ti_sv_GW at 900 eV": -4.1}}, {"distance_Å": 0.9, "all_electrons_eV": 123.1, "VASP_eV": {"Ar and Ti at 400 eV": 95.76, "Ar and Ti_pv at 400 eV": 96.54, "Ar_GW and Ti_sv_GW at 900 eV": 122.2}, "error_in_%": {"Ar and Ti at 400 eV": -22.2, "Ar and Ti_pv at 400 eV": -21.6, "Ar_GW and Ti_sv_GW at 900 eV": -0.7}}, {"distance_Å": 1.0, "all_electrons_eV": 81.83, "VASP_eV": {"Ar and Ti at 400 eV": 80.32, "Ar and Ti_pv at 400 eV": 74.9, "Ar_GW and Ti_sv_GW at 900 eV": 81.96}, "error_in_%": {"Ar and Ti at 400 eV": -1.8, "Ar and Ti_pv at 400 eV": -8.5, "Ar_GW and Ti_sv_GW at 900 eV": 0.2}}, {"distance_Å": 1.1, "all_electrons_eV": 56.59, "VASP_eV": {"Ar and Ti at 400 eV": 65.81, "Ar and Ti_pv at 400 eV": 57.55, "Ar_GW and Ti_sv_GW at 900 eV": 56.64}, "error_in_%": {"Ar and Ti at 400 eV": 16.3, "Ar and Ti_pv at 400 eV": 1.7, "Ar_GW and Ti_sv_GW at 900 eV": 0.1}}, {"distance_Å": 1.2, "all_electrons_eV": 38.51, "VASP_eV": {"Ar and Ti at 400 eV": 49.47, "Ar and Ti_pv at 400 eV": 41.58, "Ar_GW and Ti_sv_GW at 900 eV": 38.95}, "error_in_%": {"Ar and Ti at 400 eV": 28.5, "Ar and Ti_pv at 400 eV": 8.0, "Ar_GW and Ti_sv_GW at 900 eV": 1.1}}, {"distance_Å": 1.3, "all_electrons_eV": 26.37, "VASP_eV": {"Ar and Ti at 400 eV": 35.07, "Ar and Ti_pv at 400 eV": 28.83, "Ar_GW and Ti_sv_GW at 900 eV": 26.74}, "error_in_%": {"Ar and Ti at 400 eV": 33.0, "Ar and Ti_pv at 400 eV": 9.3, "Ar_GW and Ti_sv_GW at 900 eV": 1.4}}, {"distance_Å": 1.4, "all_electrons_eV": 18.02, "VASP_eV": {"Ar and Ti at 400 eV": 23.75, "Ar and Ti_pv at 400 eV": 19.47, "Ar_GW and Ti_sv_GW at 900 eV": 18.22}, "error_in_%": {"Ar and Ti at 400 eV": 31.8, "Ar and Ti_pv at 400 eV": 8.1, "Ar_GW and Ti_sv_GW at 900 eV": 1.1}}, {"distance_Å": 1.5, "all_electrons_eV": 12.2, "VASP_eV": {"Ar and Ti at 400 eV": 15.58, "Ar and Ti_pv at 400 eV": 12.99, "Ar_GW and Ti_sv_GW at 900 eV": 12.29}, "error_in_%": {"Ar and Ti at 400 eV": 27.7, "Ar and Ti_pv at 400 eV": 6.4, "Ar_GW and Ti_sv_GW at 900 eV": 0.7}}, {"distance_Å": 1.6, "all_electrons_eV": 8.179, "VASP_eV": {"Ar and Ti at 400 eV": 10.04, "Ar and Ti_pv at 400 eV": 8.625, "Ar_GW and Ti_sv_GW at 900 eV": 8.207}, "error_in_%": {"Ar and Ti at 400 eV": 22.7, "Ar and Ti_pv at 400 eV": 5.4, "Ar_GW and Ti_sv_GW at 900 eV": 0.3}}, {"distance_Å": 1.8, "all_electrons_eV": 3.572, "VASP_eV": {"Ar and Ti at 400 eV": 4.063, "Ar and Ti_pv at 400 eV": 3.747, "Ar_GW and Ti_sv_GW at 900 eV": 3.563}, "error_in_%": {"Ar and Ti at 400 eV": 13.7, "Ar and Ti_pv at 400 eV": 4.9, "Ar_GW and Ti_sv_GW at 900 eV": -0.3}}, {"distance_Å": 2.0, "all_electrons_eV": 1.535, "VASP_eV": {"Ar and Ti at 400 eV": 1.624, "Ar and Ti_pv at 400 eV": 1.605, "Ar_GW and Ti_sv_GW at 900 eV": 1.524}}]}, "notes_on_the_results": {"doubts": ["At 0.6 Å a coupled-cluster amplitude is over 0.25, so one determinant describes the pair poorly, and MP2 and CCSD(T) are less sure there."]}, "run_times": ["a free atom's levels in PySCF, in r²SCAN and then Hartree–Fock, to choose its frozen core, 2 runs (1 atoms): 3 to 5 s each on 16 vCPUs (AMD EPYC).", "all-electron runs of a free atom in PySCF: a search of its configurations in r²SCAN, and then LDA, PBE0, ωB97M-V, Hartree–Fock, MP2 and CCSD(T), 2 runs (1 atoms): 12 to 78 s each on 16 vCPUs (AMD EPYC).", "all-electron runs of the pair at each distance in PySCF: a search of its configurations in r²SCAN, and then LDA, PBE0, ωB97M-V, Hartree–Fock, MP2 and CCSD(T) (2 atoms): 5,725 s on 16 vCPUs (Intel Xeon).", "a search of the pair's configurations, in all-electron Hartree–Fock in PySCF (2 atoms): 722 s on 16 vCPUs (AMD EPYC).", "all-electron runs of a free atom in PySCF, from each high-spin filling of its s and d orbitals: r²SCAN, LDA, PBE0, ωB97M-V, Hartree–Fock, MP2 and CCSD(T) (1 atoms): 122 s on 16 vCPUs (Intel Xeon).", "all-electron r²SCAN single points without spin in PySCF, of the pair and its atoms (2 atoms): 37 s on 16 vCPUs (AMD EPYC)."]}